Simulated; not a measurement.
{"material": "amorphous La₂Sr₂O₅ on monolayer MoS₂", "family": "amorphous insulators on monolayer channels", "design": {"channel": "MoS2", "host": "La", "guest": "Sr", "share": 0.5, "nitrogen": 0}, "what": "one periodic stack of amorphous La₂Sr₂O₅ and monolayer MoS₂, with two interfaces", "formula": "La24Mo12Sr24H8O64S24", "method": "A stack is periodic, with one perfect trigonal prismatic sheet of 12 formula units between the two faces of a film of the insulator. The film was melted and quenched alone by the learned potential PET-MAD, with every mass set to 25 u, and four hydrogens on each face, which extra anions balance (two H₂O in an oxide). Restraints kept it within 21 Å, the anions apart, and each hydrogen on an anion near its face. That potential, with D3's dispersion, laid the sheet on the film and set the stack's height. Then r²SCAN+rVV10 relaxed its atoms for up to about eight steps at Γ, and r²SCAN at one other k-point lined up the sheet and the film's middle by the potentials at their atoms. The insulator's edges are medians over 6 cells of the glass alone, which PET-MAD quenched and r²SCAN relaxed. They are from PBE0 with 1/ε∞ of exact exchange, in one snapshot of PET-MAD's zero-point and 300 K vibrations. The sheet is cut from the 2H crystal, as r²SCAN+rVV10 relaxes that. Its edges are the free sheet's in HSE06, each moved as spin–orbit coupling moves r²SCAN's. The code is our DFT code, but for the crystal, the spin–orbit shifts and the glass's ε∞, which are VASP's.", "check_against_measurements": {"summary": "This method failed its check, against 20 barriers for holes by photoemission on MoS₂ and WS₂ of one or more layers. A change of insulator was 1.31 eV off (root mean square), where 0.5 was allowed and predicting no change gives 1.28. The values were 1.0 eV off, and the worst, one each of TiO₂ and ZnO, 2.5 eV. Three changes of channel on silica were 0.95 eV off, against 0.57. Six conduction edges by internal photoemission were from 0.4 eV too low to 1.4 eV too high. These figures are from before hydrogen was tethered to the anions in the melt. The channel's gap, which the barrier for electrons subtracts, is unchecked, as are the density, the permittivity and the bonds.", "properties": {}}, "caveats": ["The barriers rest on the dipoles of the film's faces, which the potential and the assumed amount of hydrogen set, and the standard errors leave that out. The potential feels no long-range field, and nothing keeps a film unpolarised. So a stack's barriers are for the film's middle, between faces whose own can differ by 2 eV. An insulator that is grown on a sheet may meet it quite differently, and its screening of the sheet's gap isn't included.", "A stack has a gap if r²SCAN gives it over 0.3 eV at its one k-point. The others are averaged in, and the mean is unsound if they are the majority.", "By our own rule, a cell is partly crystallised if its cations' strongest Bragg peak is over half a perfect crystal's. Glassy ones have 0.15 to 0.4 of it, and some lie between.", "The hybrid's gaps of these glasses can miss those of real films by about 2 eV either way. Silica's is 9.9 eV against a measured 8.9 (Afanas'ev and Stesmans, 2000).", "The quick quench leaves defects in some films, such as molecules of water, or silicon with under four anions."], "this_stack": {"electron_barrier_ev": null, "hole_barrier_ev": null, "r2scan_gap_at_one_k_point_ev": 0.075}, "mean_of_all_stacks": {"electron_barrier_ev": null, "hole_barrier_ev": null, "percent_with_a_gap": 12.5}, "partly_crystallised": false, "strongest_bragg_peak_of_the_cations": 0.439, "closest_pair_across_without_hydrogen": {"atoms": "S–Sr", "angstrom": 3.02}, "hydrogens_on_no_anion": 0, "oxygens_with_two_or_more_hydrogens": 0, "quench_ps": 14.7, "structure_from_learned_potential": {"lattice_angstrom": [[11.0, 0.0, 0.0], [-5.5, 9.526, 0.0], [0.0, 0.0, 26.94]], "sites_fractional": [["Mo", 0.1363, 0.6533, 0.0456], ["S", 0.8046, 0.3195, 0.9878], ["S", 0.8027, 0.3214, 0.1034], ["Mo", 0.3013, 0.9864, 0.0459], ["S", 0.9702, 0.6532, 0.9869], ["S", 0.969, 0.6536, 0.102], ["Mo", 0.1356, 0.1537, 0.0461], ["S", 0.8032, 0.8216, 0.986], ["S", 0.8003, 0.8187, 0.1008], ["Mo", 0.3026, 0.4875, 0.0449], ["S", 0.9704, 0.1552, 0.9886], ["S", 0.9679, 0.1527, 0.1035], ["Mo", 0.4681, 0.8191, 0.0452], ["S", 0.1354, 0.4869, 0.988], ["S", 0.1373, 0.4874, 0.1033], ["Mo", 0.4666, 0.3179, 0.0446], ["S", 0.1361, 0.9886, 0.9878], ["S", 0.1341, 0.986, 0.1035], ["Mo", 0.6342, 0.6531, 0.0433], ["S", 0.3007, 0.3196, 0.9877], ["S", 0.3029, 0.3217, 0.1025], ["Mo", 0.8023, 0.9869, 0.0448], ["S", 0.4673, 0.6535, 0.9867], ["S", 0.4699, 0.6541, 0.1022], ["Mo", 0.6354, 0.1543, 0.0457], ["S", 0.3023, 0.8198, 0.9881], ["S", 0.303, 0.8203, 0.1035], ["Mo", 0.8031, 0.4854, 0.0442], ["S", 0.4665, 0.1514, 0.9879], ["S", 0.4681, 0.154, 0.1035], ["Mo", 0.9694, 0.8207, 0.0444], ["S", 0.6354, 0.4847, 0.9862], ["S", 0.6337, 0.485, 0.1001], ["Mo", 0.9695, 0.3205, 0.0459], ["S", 0.6344, 0.9867, 0.9878], ["S", 0.6352, 0.9865, 0.1026], ["O", 0.4399, 0.7242, 0.6338], ["Sr", 0.6645, 0.8365, 0.6855], ["O", 0.9349, 0.5178, 0.4257], ["O", 0.0119, 0.0314, 0.8074], ["La", 0.0661, 0.7424, 0.3921], ["La", 0.7269, 0.3967, 0.3816], ["O", 0.5989, 0.9698, 0.7714], ["Sr", 0.4441, 0.9698, 0.8467], ["Sr", 0.7839, 0.6371, 0.1927], ["O", 0.6808, 0.8278, 0.3016], ["O", 0.0996, 0.4436, 0.6616], ["O", 0.273, 0.8506, 0.4423], ["O", 0.3457, 0.4768, 0.317], ["O", 0.395, 0.7568, 0.2445], ["La", 0.848, 0.3352, 0.2405], ["Sr", 0.1092, 0.1749, 0.8769], ["O", 0.9773, 0.853, 0.4752], ["O", 0.7837, 0.3535, 0.5573], ["O", 0.6258, 0.8302, 0.5161], ["Sr", 0.487, 0.1145, 0.2656], ["O", 0.2963, 0.376, 0.5907], ["Sr", 0.544, 0.326, 0.5], ["O", 0.153, 0.9783, 0.3615], ["O", 0.5785, 0.6296, 0.2192], ["Sr", 0.7522, 0.0632, 0.3384], ["Sr", 0.8582, 0.2757, 0.8424], ["La", 0.6593, 0.1783, 0.7235], ["O", 0.1207, 0.7325, 0.6898], ["Sr", 0.0833, 0.407, 0.345], ["O", 0.1757, 0.8525, 0.8796], ["La", 0.2309, 0.9658, 0.517], ["Sr", 0.2441, 0.2015, 0.2999], ["Sr", 0.1866, 0.6593, 0.6087], ["O", 0.0057, 0.1228, 0.3302], ["O", 0.4939, 0.633, 0.7353], ["O", 0.3349, 0.8398, 0.5465], ["La", 0.9289, 0.549, 0.5111], ["O", 0.4474, 0.081, 0.673], ["O", 0.1814, 0.6674, 0.3397], ["La", 0.4228, 0.7441, 0.3332], ["O", 0.1555, 0.0776, 0.6876], ["Sr", 0.0149, 0.1537, 0.7351], ["La", 0.7522, 0.5073, 0.616], ["O", 0.1302, 0.3133, 0.4275], ["O", 0.3922, 0.5188, 0.4975], ["O", 0.6923, 0.5676, 0.5341], ["Sr", 0.38, 0.4274, 0.4083], ["O", 0.11, 0.9996, 0.5829], ["La", 0.3966, 0.0717, 0.3953], ["O", 0.8758, 0.8983, 0.2133], ["O", 0.3575, 0.3067, 0.8468], ["O", 0.4265, 0.1394, 0.5604], ["O", 0.6518, 0.3843, 0.2327], ["O", 0.4149, 0.7339, 0.8678], ["O", 0.2866, 0.9482, 0.7851], ["La", 0.1671, 0.3389, 0.518], ["Sr", 0.9093, 0.2676, 0.611], ["La", 0.1383, 0.6122, 0.8621], ["O", 0.8386, 0.7146, 0.368], ["O", 0.1119, 0.393, 0.8609], ["Sr", 0.6668, 0.5443, 0.739], ["O", 0.805, 0.9841, 0.4203], ["Sr", 0.0402, 0.8334, 0.7986], ["O", 0.0788, 0.4546, 0.2468], ["La", 0.3339, 0.1902, 0.6283], ["Sr", 0.595, 0.5405, 0.2975], ["O", 0.2539, 0.3492, 0.7451], ["La", 0.0472, 0.0766, 0.4154], ["O", 0.834, 0.3169, 0.3241], ["O", 0.6264, 0.1989, 0.8835], ["Sr", 0.5209, 0.9956, 0.6028], ["O", 0.9806, 0.6765, 0.5853], ["O", 0.735, 0.0773, 0.6561], ["La", 0.3613, 0.5166, 0.8085], ["O", 0.2239, 0.6231, 0.7827], ["La", 0.5278, 0.6138, 0.5712], ["O", 0.7716, 0.7691, 0.6177], ["La", 0.7074, 0.7312, 0.4371], ["La", 0.6279, 0.8605, 0.2201], ["La", 0.011, 0.507, 0.7331], ["O", 0.4928, 0.9836, 0.3384], ["Sr", 0.734, 0.0877, 0.4821], ["La", 0.0127, 0.85, 0.662], ["La", 0.9285, 0.8719, 0.3005], ["O", 0.7928, 0.4294, 0.6892], ["O", 0.4855, 0.6925, 0.4097], ["O", 0.9393, 0.548, 0.8185], ["Sr", 0.1487, 0.7099, 0.2532], ["O", 0.6172, 0.5977, 0.8262], ["O", 0.3644, 0.2934, 0.223], ["O", 0.4762, 0.2656, 0.3382], ["O", 0.8262, 0.0523, 0.8788], ["O", 0.6982, 0.0989, 0.2434], ["O", 0.5322, 0.4529, 0.6482], ["O", 0.1315, 0.5305, 0.5254], ["O", 0.2952, 0.1628, 0.4581], ["Sr", 0.3179, 0.505, 0.2223], ["O", 0.9113, 0.6704, 0.2654], ["O", 0.6148, 0.4884, 0.4254], ["O", 0.8499, 0.797, 0.7292], ["La", 0.365, 0.7185, 0.4826], ["Sr", 0.3536, 0.8338, 0.7287], ["Sr", 0.7262, 0.8636, 0.8143], ["O", 0.5808, 0.3038, 0.781], ["O", 0.9317, 0.1388, 0.5367], ["La", 0.5857, 0.395, 0.8576], ["Sr", 0.3233, 0.17, 0.764], ["O", 0.6224, 0.2065, 0.4368], ["O", 0.8869, 0.2712, 0.7565], ["O", 0.2108, 0.9763, 0.254], ["La", 0.8824, 0.9022, 0.5489], ["La", 0.3318, 0.4877, 0.6758], ["H", 0.1987, 0.9971, 0.2202], ["H", 0.9391, 0.9646, 0.1894], ["H", 0.5585, 0.3617, 0.2209], ["H", 0.352, 0.2666, 0.1886], ["H", 0.6373, 0.1881, 0.9184], ["H", 0.7797, 0.039, 0.9101], ["H", 0.4467, 0.7238, 0.9001], ["H", 0.1522, 0.8666, 0.9126]]}, "structure_after_r2scan": {"lattice_angstrom": [[11.0, 0.0, 0.0], [-5.5, 9.526, 0.0], [0.0, 0.0, 26.94]], "sites_fractional": [["Mo", 0.1267, 0.6523, 0.0442], ["S", 0.7938, 0.3198, 0.9864], ["S", 0.7922, 0.3199, 0.1023], ["Mo", 0.2916, 0.9852, 0.0441], ["S", 0.9592, 0.6519, 0.9858], ["S", 0.9597, 0.6531, 0.1012], ["Mo", 0.1242, 0.1526, 0.044], ["S", 0.7913, 0.8193, 0.985], ["S", 0.7894, 0.8179, 0.1004], ["Mo", 0.2909, 0.4862, 0.0435], ["S", 0.9591, 0.1549, 0.9862], ["S", 0.9582, 0.1523, 0.1023], ["Mo", 0.4578, 0.8186, 0.044], ["S", 0.125, 0.4861, 0.9858], ["S", 0.1268, 0.4865, 0.1024], ["Mo", 0.4568, 0.3169, 0.0432], ["S", 0.125, 0.9862, 0.986], ["S", 0.1238, 0.9851, 0.1016], ["Mo", 0.6242, 0.6518, 0.0427], ["S", 0.2909, 0.3193, 0.9856], ["S", 0.2912, 0.319, 0.1013], ["Mo", 0.7923, 0.9862, 0.0435], ["S", 0.4576, 0.6522, 0.9859], ["S", 0.4587, 0.6522, 0.1016], ["Mo", 0.6248, 0.1533, 0.0442], ["S", 0.2925, 0.8187, 0.9862], ["S", 0.2923, 0.8192, 0.1024], ["Mo", 0.7916, 0.4853, 0.0436], ["S", 0.4569, 0.1506, 0.9859], ["S", 0.4575, 0.152, 0.1021], ["Mo", 0.9573, 0.8191, 0.0432], ["S", 0.6245, 0.4839, 0.985], ["S", 0.6217, 0.4836, 0.1001], ["Mo", 0.9602, 0.3206, 0.0446], ["S", 0.6243, 0.9859, 0.9861], ["S", 0.6253, 0.9861, 0.1016], ["O", 0.4413, 0.7278, 0.6369], ["Sr", 0.6718, 0.8471, 0.6841], ["O", 0.9549, 0.517, 0.4232], ["O", 0.072, 0.0583, 0.8052], ["La", 0.0818, 0.7549, 0.3952], ["La", 0.7426, 0.4186, 0.3802], ["O", 0.6052, 0.9688, 0.7711], ["Sr", 0.4494, 0.9565, 0.8449], ["Sr", 0.7783, 0.6349, 0.193], ["O", 0.669, 0.8242, 0.3017], ["O", 0.1036, 0.4451, 0.6656], ["O", 0.2897, 0.8609, 0.4433], ["O", 0.3239, 0.4664, 0.3159], ["O", 0.3894, 0.7654, 0.2443], ["La", 0.8398, 0.3446, 0.2425], ["Sr", 0.1403, 0.181, 0.8781], ["O", 0.9968, 0.8587, 0.4776], ["O", 0.7944, 0.3736, 0.556], ["O", 0.6146, 0.8326, 0.5193], ["Sr", 0.4769, 0.0943, 0.2656], ["O", 0.3022, 0.3832, 0.5944], ["Sr", 0.5595, 0.3353, 0.5003], ["O", 0.1632, 0.9829, 0.3626], ["O", 0.5672, 0.6266, 0.2116], ["Sr", 0.7509, 0.0658, 0.3418], ["Sr", 0.8649, 0.2514, 0.8441], ["La", 0.6638, 0.18, 0.7219], ["O", 0.1153, 0.7329, 0.6961], ["Sr", 0.0761, 0.4167, 0.3615], ["O", 0.1757, 0.8443, 0.8802], ["La", 0.2413, 0.9733, 0.5179], ["Sr", 0.223, 0.1826, 0.3009], ["Sr", 0.1884, 0.6605, 0.611], ["O", 0.9868, 0.0922, 0.3316], ["O", 0.5033, 0.6456, 0.7378], ["O", 0.3292, 0.8358, 0.5491], ["La", 0.9477, 0.5624, 0.5099], ["O", 0.452, 0.0716, 0.6726], ["O", 0.1772, 0.6653, 0.3385], ["La", 0.42, 0.7411, 0.3353], ["O", 0.1727, 0.0879, 0.6894], ["Sr", 0.0297, 0.1608, 0.7346], ["La", 0.7658, 0.5226, 0.6147], ["O", 0.1266, 0.3036, 0.4304], ["O", 0.402, 0.5162, 0.4986], ["O", 0.7089, 0.5965, 0.53], ["Sr", 0.3767, 0.4204, 0.4091], ["O", 0.1196, 0.0101, 0.5844], ["La", 0.411, 0.0853, 0.396], ["O", 0.8684, 0.8862, 0.213], ["O", 0.3887, 0.3271, 0.8507], ["O", 0.4417, 0.1465, 0.5612], ["O", 0.6364, 0.3685, 0.2191], ["O", 0.4154, 0.7249, 0.8725], ["O", 0.3069, 0.9601, 0.7839], ["La", 0.1748, 0.3325, 0.52], ["Sr", 0.9153, 0.2764, 0.6093], ["La", 0.1304, 0.5986, 0.8668], ["O", 0.8485, 0.7178, 0.3773], ["O", 0.114, 0.3832, 0.87], ["Sr", 0.6731, 0.5524, 0.7336], ["O", 0.8018, 0.9759, 0.4236], ["Sr", 0.0635, 0.8426, 0.795], ["O", 0.0643, 0.479, 0.2225], ["La", 0.3472, 0.1945, 0.6293], ["Sr", 0.5469, 0.4852, 0.2854], ["O", 0.2634, 0.3622, 0.7495], ["La", 0.0426, 0.0647, 0.4179], ["O", 0.8441, 0.3192, 0.3253], ["O", 0.6301, 0.1859, 0.8809], ["Sr", 0.5255, 0.991, 0.6007], ["O", 0.9921, 0.6902, 0.5851], ["O", 0.7409, 0.085, 0.6549], ["La", 0.3796, 0.524, 0.8123], ["O", 0.2195, 0.6297, 0.7897], ["La", 0.5294, 0.6162, 0.5722], ["O", 0.7826, 0.7721, 0.6213], ["La", 0.6965, 0.7196, 0.4434], ["La", 0.6234, 0.8627, 0.2211], ["La", 0.0106, 0.5013, 0.7355], ["O", 0.4936, 0.9813, 0.339], ["Sr", 0.7389, 0.0909, 0.483], ["La", 0.0239, 0.8619, 0.6636], ["La", 0.8962, 0.8484, 0.3064], ["O", 0.8025, 0.4345, 0.6875], ["O", 0.4773, 0.6834, 0.411], ["O", 0.9147, 0.5092, 0.8311], ["Sr", 0.138, 0.7141, 0.255], ["O", 0.6366, 0.6068, 0.8235], ["O", 0.3462, 0.3049, 0.2253], ["O", 0.4746, 0.2625, 0.3319], ["O", 0.8488, 0.0293, 0.8779], ["O", 0.6955, 0.1002, 0.2413], ["O", 0.5403, 0.4612, 0.6488], ["O", 0.135, 0.5242, 0.5293], ["O", 0.306, 0.1714, 0.4591], ["Sr", 0.2993, 0.5118, 0.2239], ["O", 0.8786, 0.6357, 0.2686], ["O", 0.6103, 0.4822, 0.4251], ["O", 0.8605, 0.8196, 0.7326], ["La", 0.3679, 0.7187, 0.4853], ["Sr", 0.3592, 0.8322, 0.7275], ["Sr", 0.7364, 0.8576, 0.8074], ["O", 0.5926, 0.3204, 0.7754], ["O", 0.9351, 0.1372, 0.537], ["La", 0.6306, 0.4105, 0.8513], ["Sr", 0.3311, 0.1801, 0.7679], ["O", 0.6396, 0.2207, 0.4343], ["O", 0.8909, 0.265, 0.758], ["O", 0.2065, 0.975, 0.2484], ["La", 0.8911, 0.8993, 0.5497], ["La", 0.3374, 0.4923, 0.6782], ["H", 0.1928, 0.9971, 0.2149], ["H", 0.9443, 0.9729, 0.2003], ["H", 0.5449, 0.3425, 0.2057], ["H", 0.3373, 0.2752, 0.1913], ["H", 0.6302, 0.1746, 0.9163], ["H", 0.7927, 0.002, 0.9076], ["H", 0.4593, 0.7177, 0.9025], ["H", 0.1486, 0.8757, 0.9093]]}, "definitions": "The barrier for holes is the channel's valence edge less the insulator's, and that for electrons is the insulator's conduction edge less the channel's. By our own rule, the glass's valence edge passes over one filled level for every 20 anions, which in oxides usually puts it 0.2 to 0.7 eV under the highest, and with nitrogen can put it further. Its conduction edge passes over up to as many empty levels that are spread over fewer than ten atoms.", "notes_on_the_results": {"why_null": "Most of this design's stacks have no gap, so charge can cross their interfaces and pin the line-up. The mean barriers are left null, as are those of each stack with no gap."}, "run_times": ["r²SCAN and HSE06 on the channel in our DFT code, 2 runs (3 to 12 atoms): 8 to 30 s each on 16 vCPUs (AMD EPYC, Intel Xeon).", "melt, quench and vibrations of the glass with PET-MAD, 6 runs (99 atoms): 923 to 1,396 s each on 4 vCPUs (AMD EPYC, Intel Xeon).", "r²SCAN relaxation of the glass in our DFT code, 6 runs (99 atoms): 155 to 805 s each on 16 vCPUs (AMD EPYC, Intel Xeon).", "levels of the glass in our DFT code, once with HSE06 and twice with dielectric-dependent PBE0, 6 runs (99 atoms): 366 to 593 s each on 16 vCPUs (AMD EPYC).", "melt and quench of the film with PET-MAD, 16 runs (120 atoms): 720 to 1,402 s each on 4 vCPUs (AMD EPYC, Intel Xeon).", "relaxation of the sheet on the film with PET-MAD and D3, 16 runs (156 atoms): 242 to 757 s each on 4 vCPUs (AMD EPYC, Intel Xeon).", "r²SCAN+rVV10 relaxation of the stack in our DFT code, 16 runs (156 atoms): 91 to 302 s each on 16 vCPUs (AMD EPYC)."]}